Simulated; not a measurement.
{"guest": "P", "face": "Ru(10-15)", "about": "P in place of Ru, from the face inwards. That bears on whether it gathers at the face of a growing film of Ru, or is buried in it. The face was cut from the crystal with a = 2.71, c = 4.28 Å. It has narrow (0001) terraces, between steps of both close-packed sorts.", "method": "Plane-wave PAW DFT in VASP 6.6.1, with its usual datasets at 450 eV. rev-vdW-DF2 made the structures, from the proposals of the learned potential PET-MAD. RPBE, BEEF-vdW and r²SCAN+rVV10 are single points on those, with all lengths scaled to each one's own lattice. The face is an ideal one, in a small cell with no other defect, and energies are electronic unless they say otherwise. The slab is Ru78, 9.6 Å thick with its lowest 21 atoms held, in a cell of 1.01 nm² by 23.3 Å. Its k-mesh is 2×3 shifted for structures and 3×4 shifted for energies, which are extrapolated from a Gaussian smearing of 0.2 eV, and have a dipole correction. The slab's runs have no spin, and each state was tested for a magnet from one start in rev-vdW-DF2. Against rev-vdW-DF2's, lengths are +0.9% in RPBE, +0.8% in BEEF-vdW, -0.3% in r²SCAN+rVV10. The guest is counted from PH3 less 3/2 H2, in the gas, and the atom that it replaces from solid Ru.", "search": "One Ru atom was replaced in each of 4 of its planes. At each site, PET-MAD relaxed 32 starts up to 1.5 Å off the site, and DFT the lowest one or two that stayed within 2.4 Å of it and left the other atoms on theirs. Any structure in which whole planes of the film had slid was set aside, even if lower, since these values are for the unfaulted film. The guest may be lower between the atoms, on top of the face, or where a neighbour has filled the site, none of which is sought here, and nor is any barrier.", "known_errors": ["Our check against measurements, mostly quoted ones, had only lone atoms in pure metals, with no halogen and only two on a lattice site. It added the interstitials' zero-point energies. For the deepest H's energy against the enthalpy of solution in the bulk, in 14 cases (H), rev-vdW-DF2 was off by a mean 0.11 eV (24% of their mean size), and by 21% in the changes between them, which met our mark. The first figure is 42% in RPBE, 52% in BEEF-vdW and 23% in r²SCAN+rVV10. For the face's state against the deepest, beside the enthalpy of segregation, in 15 cases (C, S, Si and H), rev-vdW-DF2 was off by a mean 0.29 eV (23% of their mean size), and by 56% in the changes between them, which missed our mark. The first figure is 25% in RPBE, 25% in BEEF-vdW and 30% in r²SCAN+rVV10. Those on a lattice site were off by 0.70 eV (50%) and 0.75 eV (79%), against measurements that we had marked beforehand as weak.", "In random samples, the differences between a case's states and tops moved by a mean 0.01 eV (1% of their mean size) and at most 0.10 eV, in 174 cases, with two more k-points each way in rev-vdW-DF2. Lone atoms' formation energies then moved by a mean 0.01 eV (1% of their mean size) and at most 0.14 eV, in 171 cases. The Bader charges' grid wasn't tested.", "Our DFT code, a second code with its own datasets, differed on the energies between states and tops by a mean 0.02 eV (1% of their mean size) and at most 0.14 eV, in 122 cases, and in r²SCAN+rVV10 by a mean 0.02 eV (1% of their mean size) and at most 0.15 eV, in 122 cases. It didn't repeat the formation energies.", "On lattice sites, a larger slab moved those differences in rev-vdW-DF2 by a mean 0.11 eV (13% of their mean size) and at most 0.53 eV, in 18 cases, and the formation energies by a mean 0.09 eV (5% of their mean size) and at most 0.59 eV, in 20 cases.", "Between the atoms, a larger slab moved those differences in rev-vdW-DF2 by a mean 0.08 eV (4% of their mean size) and at most 0.37 eV, in 9 cases, and the formation energies by a mean 0.05 eV (4% of their mean size) and at most 0.20 eV, in 9 cases.", "With three times the starts, on the same potential, 1 of 119 states and 1 of 15 tops were new or over 0.05 eV lower."], "sites": [{"site_under_the_outermost_atoms_Å": 0.0, "the_guest_lies": "in the site", "formation_energy_eV": {"rev-vdW-DF2": -2.7, "RPBE": -2.13, "BEEF-vdW": -2.44, "r²SCAN+rVV10": -2.75, "range": "0.62 eV, 25% of their mean size", "signs": "agree"}, "energy_over_that_at_3.9_Å_eV": {"rev-vdW-DF2": -2.9, "RPBE": -2.8, "BEEF-vdW": -2.76, "r²SCAN+rVV10": -3.11, "range": "0.35 eV, 12% of their mean size", "signs": "agree"}, "in_rev-vdW-DF2": {"move_off_the_site_Å": 0.19, "height_over_the_clean_face's_outermost_atoms_Å": -0.18, "nearest_neighbours_Å": {"Ru": [2.39, 2.54, 2.54, 2.58, 2.59, 2.76, 2.76]}, "bader_charge_e": -0.33, "largest_move_of_a_film_atom_Å": 0.07, "it_and_its_neighbours_Å": "P 0.00 0.00 -0.18; Ru 0.63 0.07 -2.48; Ru -1.76 1.16 -1.59; Ru -1.47 -1.52 -1.59; Ru 2.24 -1.14 -0.76; Ru 1.95 1.60 -0.76; Ru -0.36 2.72 0.02; Ru 0.23 -2.74 0.02"}}, {"site_under_the_outermost_atoms_Å": 0.8, "the_guest_lies": "in the site", "formation_energy_eV": {"rev-vdW-DF2": -1.53, "RPBE": -1.01, "BEEF-vdW": -1.36, "r²SCAN+rVV10": -1.49, "range": "0.52 eV, 39% of their mean size", "signs": "agree"}, "energy_over_that_at_3.9_Å_eV": {"rev-vdW-DF2": -1.73, "RPBE": -1.68, "BEEF-vdW": -1.67, "r²SCAN+rVV10": -1.85, "range": "0.18 eV, 10% of their mean size", "signs": "agree"}, "in_rev-vdW-DF2": {"move_off_the_site_Å": 0.15, "height_over_the_clean_face's_outermost_atoms_Å": -0.84, "nearest_neighbours_Å": {"Ru": [2.46, 2.58, 2.59, 2.59, 2.6, 2.62, 2.62, 2.78, 2.78]}, "bader_charge_e": -0.26, "largest_move_of_a_film_atom_Å": 0.15, "it_and_its_neighbours_Å": "P 0.00 0.00 -0.84; Ru 0.64 0.07 -3.21; Ru 1.95 1.58 -1.46; Ru 2.24 -1.13 -1.46; Ru -2.21 1.08 -0.04; Ru -1.94 -1.53 -0.05; Ru -1.67 1.19 -2.47; Ru -1.38 -1.52 -2.47; Ru 0.20 -2.77 -0.76; Ru -0.40 2.75 -0.76"}}, {"site_under_the_outermost_atoms_Å": 2.3, "the_guest_lies": "in the site", "formation_energy_eV": {"rev-vdW-DF2": -0.39, "RPBE": 0.07, "BEEF-vdW": -0.28, "r²SCAN+rVV10": -0.32, "range": "0.46 eV, 174% of their mean size", "signs": "differ"}, "energy_over_that_at_3.9_Å_eV": {"rev-vdW-DF2": -0.59, "RPBE": -0.59, "BEEF-vdW": -0.59, "r²SCAN+rVV10": -0.68, "range": "0.09 eV, 15% of their mean size", "signs": "agree"}, "in_rev-vdW-DF2": {"move_off_the_site_Å": 0.13, "height_over_the_clean_face's_outermost_atoms_Å": -2.39, "nearest_neighbours_Å": {"Ru": [2.43, 2.43, 2.56, 2.57, 2.59, 2.59, 2.61, 2.62, 2.78, 2.79, 2.92, 2.93]}, "bader_charge_e": -0.12, "largest_move_of_a_film_atom_Å": 0.22, "it_and_its_neighbours_Å": "P 0.00 0.00 -2.39; Ru 0.00 -1.30 -0.33; Ru -0.28 1.26 -0.33; Ru 0.64 0.06 -4.87; Ru 2.10 0.22 -0.92; Ru -1.68 1.16 -3.98; Ru -1.39 -1.50 -3.98; Ru 1.95 1.59 -3.10; Ru 2.25 -1.15 -3.10; Ru -0.38 2.76 -2.34; Ru 0.22 -2.78 -2.34; Ru -2.52 1.11 -1.40; Ru -2.22 -1.63 -1.41"}}, {"site_under_the_outermost_atoms_Å": 3.9, "the_guest_lies": "in the site", "formation_energy_eV": {"rev-vdW-DF2": 0.2, "RPBE": 0.67, "BEEF-vdW": 0.32, "r²SCAN+rVV10": 0.36, "range": "0.47 eV, 121% of their mean size", "signs": "agree"}, "in_rev-vdW-DF2": {"move_off_the_site_Å": 0.04, "height_over_the_clean_face's_outermost_atoms_Å": -3.89, "nearest_neighbours_Å": {"Ru": [2.59, 2.59, 2.61, 2.62, 2.69, 2.69, 2.69, 2.7, 2.74, 2.74, 2.76, 2.77]}, "bader_charge_e": -0.26, "largest_move_of_a_film_atom_Å": 0.07, "it_and_its_neighbours_Å": "P 0.00 0.00 -3.89; Ru -1.54 1.17 -5.61; Ru -1.25 -1.48 -5.61; Ru -0.11 1.33 -1.65; Ru 0.18 -1.33 -1.64; Ru 2.23 0.24 -2.41; Ru -2.03 -1.58 -3.09; Ru -2.32 1.11 -3.09; Ru 0.77 0.08 -6.47; Ru 2.08 1.59 -4.69; Ru 2.37 -1.11 -4.69; Ru 0.34 -2.74 -3.90; Ru -0.26 2.76 -3.90"}}], "run_times": ["rev-vdW-DF2 single points on a crystal at several volumes in VASP (2 atoms): 370 s on 16 vCPUs (AMD EPYC).", "RPBE single points on a crystal at several volumes in VASP (2 atoms): 45 s on 16 vCPUs (AMD EPYC).", "BEEF-vdW single points on a crystal at several volumes in VASP (2 atoms): 384 s on 16 vCPUs (AMD EPYC).", "r²SCAN+rVV10 single points on a crystal at several volumes in VASP (2 atoms): 132 s on 16 vCPUs (AMD EPYC).", "a search with the learned potential PET-MAD, 5 runs (78 atoms): 61 to 99 s each on 16 vCPUs (AMD EPYC, Intel Xeon).", "rev-vdW-DF2 relaxation of a slab in VASP, with the learned potential PET-MAD choosing the steps, 7 runs (78 atoms): 1,799 to 4,254 s each on 16 vCPUs (AMD EPYC, Intel Xeon).", "rev-vdW-DF2 single point on a slab in VASP, with Bader's charges by critic2, 5 runs (78 atoms): 1,188 to 1,997 s each on 16 vCPUs (AMD EPYC, Intel Xeon).", "RPBE, BEEF-vdW and r²SCAN+rVV10 single points on a slab in VASP, 5 runs (78 atoms): 5,653 to 9,866 s each on 16 vCPUs (AMD EPYC, Intel Xeon).", "rev-vdW-DF2 test for spin in VASP, 5 runs (78 atoms): 2,540 to 4,177 s each on 16 vCPUs (AMD EPYC, Intel Xeon).", "rev-vdW-DF2 relaxation of a molecule, and its single points in four functionals, in VASP, 2 runs (2 to 4 atoms): 132 to 197 s each on 16 vCPUs (AMD EPYC)."]}